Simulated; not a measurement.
{"formula": "PtSi3As2", "space_group": "P1", "property": "infrared spectrum", "method": {"name": "r²SCAN, from the harmonic vibrations at Γ and the Born charges", "program": "dft", "known_error": "In our tests of r²SCAN on 200 measured infrared and Raman lines of 41 crystals, half of the frequencies were within 1.6% and nine in ten within 7%, soft ones worst, but no intensity was compared with a measurement."}, "notes": ["By symmetry, the optical modes are 33A, seen in both Raman and infrared spectra.", "Only a few kinds of bond are examined in naming a mode's motion, so it may also stretch others.", "The lines are at their harmonic, transverse frequencies. Stability away from Γ wasn't calculated. Intensities are areas, averaged over directions and for a mole of the formula as it's written. A relative one has the largest as 100. Only the main shares of the kinetic energy are given.", "The values leave out spin–orbit coupling."], "caution": "Some of these results are doubtful; see the notes after them.", "values": {"infrared_active_lines": 33, "strongest_line_cm-1": 432, "its_intensity_km_per_mol": 151, "total_intensity_km_per_mol": 1251, "highest_polar_longitudinal_frequency_cm-1": 465, "lines": [{"frequency_cm-1": 103, "symmetry": "A", "relative_intensity": 0, "raman_active": true, "kinetic_energy": "Pt 73%, As 19%"}, {"frequency_cm-1": 116, "symmetry": "A", "relative_intensity": 0, "raman_active": true, "kinetic_energy": "Pt 79%"}, {"frequency_cm-1": 123, "symmetry": "A", "relative_intensity": 0, "raman_active": true, "kinetic_energy": "As 61%, Si 22%, Pt 17%"}, {"frequency_cm-1": 135, "symmetry": "A", "relative_intensity": 7, "raman_active": true, "kinetic_energy": "As 55%, Pt 26%, Si 19%"}, {"frequency_cm-1": 142, "symmetry": "A", "relative_intensity": 3, "raman_active": true, "kinetic_energy": "As 46%, Pt 40%"}, {"frequency_cm-1": 143, "symmetry": "A", "relative_intensity": 3, "raman_active": true, "kinetic_energy": "Pt 72%, As 17%"}, {"frequency_cm-1": 151, "symmetry": "A", "relative_intensity": 14, "raman_active": true, "kinetic_energy": "As 72%, Si 16%"}, {"frequency_cm-1": 154, "symmetry": "A", "relative_intensity": 0, "raman_active": true, "kinetic_energy": "As 69%, Si 23%"}, {"frequency_cm-1": 172, "symmetry": "A", "relative_intensity": 2, "raman_active": true, "kinetic_energy": "As 71%, Si 15%"}, {"frequency_cm-1": 179, "symmetry": "A", "relative_intensity": 1, "raman_active": true, "kinetic_energy": "As 74%"}, {"frequency_cm-1": 181, "symmetry": "A", "relative_intensity": 1, "raman_active": true, "kinetic_energy": "As 76%"}, {"frequency_cm-1": 190, "symmetry": "A", "relative_intensity": 3, "raman_active": true, "kinetic_energy": "As 73%, Pt 16%"}, {"frequency_cm-1": 196, "symmetry": "A", "relative_intensity": 5, "raman_active": true, "kinetic_energy": "As 67%, Pt 19%"}, {"frequency_cm-1": 209, "symmetry": "A", "relative_intensity": 5, "raman_active": true, "kinetic_energy": "As 73%"}, {"frequency_cm-1": 219, "symmetry": "A", "relative_intensity": 11, "raman_active": true, "kinetic_energy": "As 71%, Pt 16%"}, {"frequency_cm-1": 240, "symmetry": "A", "relative_intensity": 51, "raman_active": true, "kinetic_energy": "Si 69%, As 23%"}, {"frequency_cm-1": 263, "symmetry": "A", "relative_intensity": 36, "raman_active": true, "kinetic_energy": "Si 83%"}, {"frequency_cm-1": 314, "symmetry": "A", "relative_intensity": 16, "raman_active": true, "kinetic_energy": "Si 94%", "motion": "stretches Pt–Si"}, {"frequency_cm-1": 329, "symmetry": "A", "relative_intensity": 54, "raman_active": true, "kinetic_energy": "Si 89%", "motion": "stretches Pt–Si"}, {"frequency_cm-1": 341, "symmetry": "A", "relative_intensity": 7, "raman_active": true, "kinetic_energy": "Si 85%", "motion": "stretches Si–As"}, {"frequency_cm-1": 347, "symmetry": "A", "relative_intensity": 76, "raman_active": true, "kinetic_energy": "Si 81%, As 18%", "motion": "stretches Si–As"}, {"frequency_cm-1": 350, "symmetry": "A", "relative_intensity": 58, "raman_active": true, "kinetic_energy": "Si 85%", "motion": "stretches Si–As and Pt–Si"}, {"frequency_cm-1": 355, "symmetry": "A", "relative_intensity": 55, "raman_active": true, "kinetic_energy": "Si 83%, As 16%", "motion": "stretches Si–As"}, {"frequency_cm-1": 366, "symmetry": "A", "relative_intensity": 36, "raman_active": true, "kinetic_energy": "Si 82%, As 18%", "motion": "stretches Si–As"}, {"frequency_cm-1": 374, "symmetry": "A", "relative_intensity": 5, "raman_active": true, "kinetic_energy": "Si 80%, As 20%", "motion": "stretches Si–As"}, {"frequency_cm-1": 383, "symmetry": "A", "relative_intensity": 35, "raman_active": true, "kinetic_energy": "Si 81%, As 18%", "motion": "stretches Si–As"}, {"frequency_cm-1": 389, "symmetry": "A", "relative_intensity": 11, "raman_active": true, "kinetic_energy": "Si 82%, As 17%", "motion": "stretches Si–As"}, {"frequency_cm-1": 398, "symmetry": "A", "relative_intensity": 61, "raman_active": true, "kinetic_energy": "Si 83%, As 17%", "motion": "stretches Si–As"}, {"frequency_cm-1": 403, "symmetry": "A", "relative_intensity": 80, "raman_active": true, "kinetic_energy": "Si 81%, As 19%", "motion": "stretches Si–As"}, {"frequency_cm-1": 419, "symmetry": "A", "relative_intensity": 12, "raman_active": true, "kinetic_energy": "Si 90%", "motion": "stretches Si–As and Pt–Si"}, {"frequency_cm-1": 428, "symmetry": "A", "relative_intensity": 26, "raman_active": true, "kinetic_energy": "Si 96%"}, {"frequency_cm-1": 432, "symmetry": "A", "relative_intensity": 100, "raman_active": true, "kinetic_energy": "Si 89%", "motion": "stretches Pt–Si and Si–As"}, {"frequency_cm-1": 462, "symmetry": "A", "relative_intensity": 55, "raman_active": true, "kinetic_energy": "Si 96%", "motion": "stretches Pt–Si"}]}, "structure": {"cell": {"a": 4.981, "b": 5.672, "c": 8.334, "alpha": 91.86, "beta": 93.25, "gamma": 108.06}, "sites": [["Pt", "1a", 0, 0, 0], ["Pt", "1a", 0.1417, 0.277, 0.428], ["Si", "1a", 0.1945, 0.7468, 0.8361], ["Si", "1a", 0.3239, 0.0518, 0.2341], ["Si", "1a", 0.4845, 0.312, 0.6563], ["Si", "1a", 0.7251, 0.6182, 0.102], ["Si", "1a", 0.8125, 0.2491, 0.1872], ["Si", "1a", 0.8188, 0.9044, 0.5021], ["As", "1a", 0.3373, 0.4081, 0.9124], ["As", "1a", 0.4394, 0.6853, 0.3144], ["As", "1a", 0.6402, 0.9866, 0.7515], ["As", "1a", 0.9402, 0.5613, 0.5942]], "relaxed_in": "r²SCAN", "starting_structure": "a calculated one from the Alexandria database"}, "ground_state": {"method": "r²SCAN", "program": "dft", "energy_above_hull_meV_per_atom": 0, "magnetic_order": "none"}, "notes_on_the_results": {"notes": ["The second strongest line, at 403 cm⁻¹, is 80% as strong as the strongest, so a small error could make them change places.", "The Born charges, as means over directions and each element's atoms, are −2.77 for Pt, 1.67 for Si and −1.13 for As. A line's dipole needn't follow from the mean Born charges, since their principal values run from −3.41 to −2.19 for Pt, from 0.41 to 3.09 for Si and from −1.97 to −0.53 for As.", "The remaining notes are on the crystal's structure and ground state.", "At its size, the gap in r²SCAN is typically 20 to 40% too narrow, by our tests, and can be under half the real one."]}, "run_times": {"this_property": ["r²SCAN DFPT Γ-point phonons, permittivity and Born charges with their ground state (12 atoms, 120 k-points, further k-points of its own for the field's response): 4.0 min on 16 vCPUs (AMD EPYC)."]}}